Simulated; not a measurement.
{"formula": "Na3Pa2TaN6", "space_group": "C2/m", "property": "spin–orbit splittings at the band edges", "method": {"name": "r²SCAN with spin–orbit coupling", "program": "dft", "known_error": "In our tests on 11 semiconductors with no atom heavier than tellurium, r²SCAN's split-off energies were typically 5% under the measured ones (in Carrier and Wei, arXiv:cond-mat/0403409), while its gaps are usually too narrow, and its spin splittings have had only one test against measurement (Sakano et al., arXiv:1205.3005)."}, "notes": ["The bands, and so the gap, were made self-consistent with spin–orbit coupling, with no atom moved.", "The crystal has an inversion, which with time reversal keeps every level twofold, so no band's spins are split.", "Coordinates of k are in the reciprocal axes of the conventional cell.", "The remaining notes are on the crystal's structure and ground state.", "Few compounds of Pa have been made, so a missing competing phase is likelier than usual.", "The gap in r²SCAN is typically 20 to 30% too narrow, by our tests.", "With spin–orbit coupling a gap in r²SCAN is usually too narrow, so it needn't be nearer the real one than the gap without."], "structure": {"cell": {"a": 5.909, "b": 10.252, "c": 5.976, "beta": 108.9}, "sites": [["Na", "2a", 0, 0, 0], ["Na", "4g", 0, 0.3435, 0], ["Pa", "4h", 0, 0.1669, 0.5], ["Ta", "2d", 0, 0.5, 0.5], ["N", "4i", 0.2461, 0, 0.6875], ["N", "8j", 0.2191, 0.3428, 0.6885]], "relaxed_in": "r²SCAN", "starting_structure": "a calculated one from the Alexandria database"}, "values": {"r²SCAN_gap_without_the_coupling_eV": 1.85, "r²SCAN_gap_with_the_coupling_eV": 1.6, "valence_top_at": "zone-boundary point k = (0, 1, 0.5)", "conduction_bottom_at": "Γ", "valence_spin_splitting_meV": 0, "valence_spin_splitting_coefficient_α_eV_Å": 0, "conduction_spin_splitting_meV": 0, "conduction_spin_splitting_coefficient_α_eV_Å": 0}, "ground_state": {"method": "r²SCAN", "program": "dft", "energy_above_hull_meV_per_atom": 31, "magnetic_order": "none"}, "notes_on_the_results": {"notes": ["Without the coupling, neither edge is a threefold level that lies clear of the other bands, so no split-off energy is given."]}, "run_times": {"this_property": ["r²SCAN+SOC single point with band energies (12 atoms, 4×4×4 k-mesh, with a search for the band edges over many further k-points): 13 s on 16 vCPUs (Intel Xeon)."]}}